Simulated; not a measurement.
{"formula": "Co2NbS3", "space_group": "P2_1/m", "property": "one free layer's structure and bands, and the energy to peel it off the crystal", "method": {"name": "r²SCAN+rVV10", "program": "dft", "known_error": "Layers with moments or a Hubbard U are all but untested against measurement, and in our tests of r²SCAN+rVV10 on others its exfoliation energies lay within the wide scatter of measurements for three crystals and 35% under the one measurement for a fourth, and of gapless layers only graphene has been compared, whose work function it put 0.3 eV too low."}, "notes": ["The layer's values leave out spin–orbit coupling.", "The free layer keeps the order of spins that it has within the crystal, and no other was tried.", "r²SCAN can give a metal moments that the real one lacks, so the layer's may be false, and so may the bands that it has with them.", "The shortest contact between the crystal's layers is S–S.", "The layer was relaxed with about 14 Å of vacuum between its images, keeping its symmetry, and wasn't tested for distortions or unstable vibrations. Its cell is converged to about 0.3% by its stress, with any steps made between relaxations in fixed cells.", "The space group and the ground state are the bulk crystal's, as are the sizes of the errors in the later notes, though their warnings about the method hold for the layer too.", "The remaining notes are on the crystal's structure and ground state.", "r²SCAN+rVV10 can give a metal moments that are too large, or that the real one lacks, and can choose the wrong order.", "r²SCAN puts the magnetic metals Cr, Fe and Co too low in energy beside many of their compounds, so this crystal's energy above the hull may be too high."], "caution": "The crystal's structure or ground state is in some doubt; see the notes after the results.", "values": {"exfoliation_energy_meV_per_Å2": 22.6, "exfoliation_energy_meV_per_atom": 69, "layer_band_gap_eV": 0.0, "layer_work_function_eV": 4.97, "layer_magnetic_order": "antiferromagnetic", "layer_thickness_between_outermost_nuclei_Å": 3.29, "layer_strain_when_freed_percent": -0.2, "layer_spacing_in_the_crystal_Å": 5.75, "shortest_contact_between_layers_Å": 3.52}, "structure": {"free_layer": {"layer_group_in_its_standard_setting": "p2_1/m11", "cell": {"a": 3.503, "b": 20.85, "gamma": 90.0}, "columns": ["element", "x", "y", "height_Å", "moment_within_its_sphere_μB"], "atoms": [["Co", 0.75, 0.4821, -0.746, -1.29], ["Co", 0.75, 0.9821, -0.746, 1.29], ["Co", 0.75, 0.2965, -0.213, 1.73], ["Co", 0.75, 0.7965, -0.213, -1.73], ["Co", 0.25, 0.2035, 0.213, -1.73], ["Co", 0.25, 0.7035, 0.213, 1.73], ["Co", 0.25, 0.0179, 0.746, 1.29], ["Co", 0.25, 0.5179, 0.746, -1.29], ["Nb", 0.75, 0.1028, -0.092, -0.14], ["Nb", 0.75, 0.6028, -0.092, 0.14], ["Nb", 0.25, 0.3972, 0.092, 0.14], ["Nb", 0.25, 0.8972, 0.092, -0.14], ["S", 0.75, 0.3809, -1.646, 0.0], ["S", 0.75, 0.8809, -1.646, 0.0], ["S", 0.25, 0.0415, -1.508, 0.08], ["S", 0.25, 0.5415, -1.508, -0.08], ["S", 0.75, 0.2007, -1.318, -0.03], ["S", 0.75, 0.7007, -1.318, 0.03], ["S", 0.25, 0.2993, 1.318, 0.03], ["S", 0.25, 0.7993, 1.318, -0.03], ["S", 0.75, 0.4585, 1.508, -0.08], ["S", 0.75, 0.9585, 1.508, 0.08], ["S", 0.25, 0.1191, 1.646, 0.0], ["S", 0.25, 0.6191, 1.646, 0.0]], "relaxed_in": "r²SCAN+rVV10"}, "bulk_crystal": {"cell": {"a": 6.58, "b": 3.509, "c": 9.252, "beta": 99.36}, "sites": [["Co", "2e", 0.0575, 0.25, 0.4253], ["Co", "2e", 0.6239, 0.25, 0.0806], ["Nb", "2e", 0.2107, 0.25, 0.702], ["S", "2e", 0.5539, 0.25, 0.8317], ["S", "2e", 0.7364, 0.25, 0.4945], ["S", "2e", 0.9654, 0.25, 0.1733]], "relaxed_in": "r²SCAN+rVV10", "starting_structure": "a guess, made by putting other elements into a known structure and scaling its cell"}}, "ground_state": {"method": "r²SCAN+rVV10", "program": "dft", "energy_above_hull_meV_per_atom": 181, "magnetic_order": "antiferromagnetic"}, "notes_on_the_results": {"notes": ["The layer's bands touch or nearly do, so in this method any gap is under 0.05 eV.", "The cell given is the layer's magnetic one, with 2 times the area of its chemical cell.", "The remaining notes are on the crystal's structure and ground state.", "The ground state's bands, in r²SCAN+rVV10, touch or overlap only slightly, and that functional can close a real gap."]}, "run_times": {"this_property": ["r²SCAN+rVV10 single point, 12 runs (24 atoms, spin-polarised): from 32 s (48 k-points, cell with vacuum) to 2.6 min (576 k-points) on 16 vCPUs (AMD EPYC), summing to 21 min.", "r²SCAN+rVV10 relaxation in a fixed cell, 4 runs (24 atoms, 48 k-points, spin-polarised, cell with vacuum, 5 steps): 44 to 51 s each on 16 vCPUs (AMD EPYC), summing to 3.2 min.", "r²SCAN+rVV10 single point with band energies, 3 runs (24 atoms, 48 k-points, spin-polarised, cell with vacuum): from 39 s (bands at 9 k-points) to 1.9 min (bands at 70 k-points) on 16 vCPUs (AMD EPYC), summing to 3.5 min.", "Together these used 7.4 vCPU-hours."]}}